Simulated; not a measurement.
{"formula": "Y2Nb2Ge2C", "space_group": "I4/mmm", "property": "optical response and colour of a metal", "method": {"name": "r²SCAN", "program": "dft", "known_error": "In our tests on 21 metals, its reflectance near 633 nm missed the measured one by 4 percentage points in the median, but by 19 to 28 in copper, TiN and AuAl₂, and in an earlier test by 38 in VN."}, "notes": ["The spectrum is that of independent particles, without local fields or spin–orbit coupling. The free electrons' damping isn't calculated, but taken as 0.1 eV. The transitions between bands are smeared by 0.1 eV, and their lifetimes, which would smooth peaks and dips, are left out.", "A reflectance is a flat surface's at normal incidence, and the colour is that of its mirror reflection in daylight. They and ε are means over polarisations. The film is free-standing and has that mean ε, and the sunlight is AM1.5G. The sphere is far smaller than the wavelength, and a value for a range is a mean over photon energy. The dip is the lowest clear local minimum from 390 to 750 nm, and its place is only rough.", "These are the figures of the magnetic order that is given, and can change much with that order. The plasma energy and colour can be far off if the moments are false.", "The lowest plasmon is taken as the first energy at which ε₁ rises through zero with an ε₂ under 2, or under 5 if that zero is sharp. The strongest peak of energy loss can lie far higher. Over 8 eV ε₁ often grazes zero, so the plasmon can be many eV wide, and another zero could have counted. Its energy hasn't been tested against measurement."], "caution": "The crystal's structure or ground state is in some doubt; see the notes after the results.", "structure": {"cell": {"a": 4.249, "c": 15.085}, "sites": [["Y", "4e", 0, 0, 0.1662], ["Nb", "4c", 0, 0.5, 0], ["Ge", "4e", 0, 0, 0.3715], ["C", "2a", 0, 0, 0]], "relaxed_in": "r²SCAN", "starting_structure": "a calculated one from the Alexandria database"}, "values": {"unscreened_plasma_energy_of_free_electrons_eV": 3.13, "least_unscreened_plasma_energy_over_polarisations_eV": 3.03, "polarisation_of_plasmon_and_onset": "none, as they are those of the mean ε", "lowest_plasmon_eV": 16.99, "interband_onset_eV": null, "reflectance_percent": {"450 nm": 42, "550 nm": 46, "633 nm": 49, "650 nm": 50}, "permittivity_at_633_nm": {"ε1": 0.78, "ε2": 16}, "dip_in_reflectance": {"wavelength_nm": 440, "reflectance_percent": 41}, "interband_ε2": {"0.5 eV": 34, "0.75 eV": 27, "1 eV": 28, "1.25 eV": 32, "1.5 eV": 21, "2 eV": 15, "3 eV": 14, "5 eV": 8.5}, "colour_CIELAB": {"L*": 74, "a*": 0, "b*": 4, "C*": 4}, "sunlight_absorbed_by_an_opaque_piece_percent": 49, "daylight_through_a_10_nm_film_percent": 30, "width_of_hyperbolic_range_eV": 0.0, "absorption_of_a_small_sphere_in_water_um2_per_um3": {"400 to 700 nm": 15, "700 to 1350 nm": 5.6}, "mean_interband_ε2_from_800_to_2500_nm": 28}, "ground_state": {"method": "r²SCAN", "program": "dft", "energy_above_hull_meV_per_atom": 109, "magnetic_order": "ferromagnetic", "kind_of_order_is_decided_in_this_method": false}, "notes_on_the_results": {"notes": ["The free electrons' plasma energy is 3.13 eV (3.2 across c and 3.0 along c). The mean ε₁ first rises through zero at 0.63 eV, but with an ε₂ of 35 that is too damped to count as a plasmon. The lowest zero that is sharp, or has little loss, is the plasmon at 16.99 eV.", "Up to 8 eV, the mean ε₂ of the transitions between bands has local peaks of 32 at 1.2 eV and 9.7 at 6.6 eV. It is already over 1 at 0.3 eV, the lowest energy that is looked at, so no onset is given. A clear window, in which it stays under 1 just above the plasmon, is looked for only where the plasmon lies under 5 eV.", "At 633 nm, by axis, ε is −2.5 + 19i across c and 7.3 + 9.8i along c. Depending on the polarisation, it reflects 55% across c and 36% along c, a contrast of 20 points by the unrounded values.", "The absorption of a small sphere of it in water has no strong, clear peak between 0.5 and 5 eV, but rises to 58 μm² per μm³ by 5 eV. The sphere's plasmon needs ε₁ near −3.5 and a small ε₂.", "From 4.41 eV to 5.03 eV, ε₁ is negative for one polarisation and positive for another, and that is the widest of several such stretches. But to count as hyperbolic it has to be larger in size than ε₂ in both, and no such range is 0.05 eV wide. Within that stretch it comes nearest at 4.64 eV, where ε is −1.8 + 8.9i across c and 1.6 + 8.6i along c.", "The remaining notes are on the crystal's structure and ground state.", "The magnetic order is undecided, since a rougher run with opposed spins, which are slight within the atomic spheres, ended near or below parallel spins and wasn't followed up. DFT often gives a metal weak moments that the real one lacks, so this one's may not be real."]}, "run_times": {"this_property": ["r²SCAN single point with independent-particle optics (7 atoms, 800 k-points, 400-point k-mesh for the optics, 102 bands, k·p interpolation between the k-points, spin-polarised): 1.7 min on 4 vCPUs (Intel Xeon)."]}}